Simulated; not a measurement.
{"formula": "RaPbSe2", "space_group": "Pmm2", "property": "refractive index and optical absorption", "method": {"name": "r²SCAN with spin–orbit coupling, by independent particles, with the shift that would give HSE06's gap without the coupling, and without excitons, local fields or phonons", "program": "dft", "known_error": "In our tests it missed 15 measured gaps of compounds of Tl, Pb or Bi by 0.4 eV on average, mostly too low, and eight refractive indices were 4% too high."}, "notes": ["Each transition is smeared by 0.1 eV, which limits how well an onset is placed.", "The remaining notes are on the crystal's structure and ground state.", "Nearly all the compounds of Ra from which the hull is built are copies of like elements' compounds, so a missing competing phase is likelier than usual.", "Without spin–orbit coupling, the gap in r²SCAN+rVV10 of a compound of Pb, Bi or Po can be far wider than the real one, as it is in PbTe and Bi₂Te₃.", "With spin–orbit coupling a gap in r²SCAN+rVV10 is usually too narrow, so it needn't be nearer the real one than the gap without."], "values": {"refractive_index_at_long_wavelengths": 2.98, "electronic_permittivity": 8.86, "refractive_index_at_589_nm": 3.63, "refractive_index_at_589_nm_by_polarisation": {"along a": 3.3, "along b": 4.46, "along c": 3.0}, "birefringence_at_long_wavelengths": 0.486, "birefringence_at_589_nm": 1.459, "abbe_number": null, "onset_of_direct_absorption_at_1_per_μm_eV": 1.1, "onset_above_band_gap_eV": 0.14, "onset_of_direct_absorption_at_10_per_μm_eV": 1.84, "direct_absorption_at_589_nm_per_μm": 21, "efficiency_of_an_ideal_solar_cell_0.5_μm_thick_by_direct_absorption_percent": 27.4}, "structure": {"cell": {"a": 4.563, "b": 6.452, "c": 4.782}, "sites": [["Ra", "1a", 0, 0, 0], ["Pb", "1d", 0.5, 0.5, 0.4849], ["Se", "1b", 0, 0.5, 0.103], ["Se", "1c", 0.5, 0, 0.4995]], "relaxed_in": "r²SCAN+rVV10", "starting_structure": "a guess, made by putting other elements into another crystal's structure, with its cell estimated from like compounds, by learned potentials and a fit to DFT's volumes"}, "ground_state": {"method": "r²SCAN+rVV10", "program": "dft", "energy_above_hull_meV_per_atom": 51, "magnetic_order": "none"}, "notes_on_the_results": {"notes": ["Every transition is moved up by 0.20 eV, which without the coupling would make the least direct gap 1.64 eV, as in HSE06. The coupling narrows r²SCAN's least direct gap by 0.68 eV, to 0.76 eV, which the shift makes 0.96 eV. It narrows r²SCAN's band gap by 0.67 eV, and the same change turns the 1.63 eV in HSE06 into 0.96 eV.", "Some polarisation reaches 1 per μm at 1.02 eV, and at 1.16 eV all of them do, a spread of 0.15 eV. By axis, it is first reached at 1.02 eV along a, 1.15 eV along b and 1.16 eV along c.", "Up to 8 eV, the mean ε₂, smoothed by 0.1 eV, has peaks of 9.3 at 2.4 eV, 9.1 at 3.1 eV and 5.7 at 6.9 eV.", "Light of 589 nm lies above the direct gap, so the index there is the real part of a complex one, which we haven't tested and which can change fast with the wavelength. The mean index doesn't rise from 656 nm to 486, where it is 3.68 and 3.03, so it has no Abbe number.", "Sunlight (AM1.5G) offers 50.4 mA/cm² above the band gap of 0.96 eV, of which a film 500 nm thick on a mirror, with no reflection at its front, absorbs 44.4. With only the radiative loss of a perfect absorber with that gap, a film's efficiency would be 27.4%.", "Without the coupling, by the same functional and shift, absorption would reach 1 per μm at 1.73 eV, which is 0.10 eV above its band gap of 1.63 eV; the spread between polarisations would be 0.47 eV; at 589 nm the absorption would be 3.7 per μm and the index 3.55; a film's efficiency would be 26.5%."]}, "run_times": {"this_property": ["r²SCAN single point, 2 runs (4 atoms): 8 s (72 k-points) and 20 s (280 k-points) on 4 vCPUs (Intel Xeon).", "r²SCAN single point with band energies, 3 runs (4 atoms, 72 k-points): from 8 s (bands at 13 k-points) to 22 s (bands at 109 k-points) on 4 vCPUs (Intel Xeon), summing to 43 s.", "HSE06 single point with band energies (4 atoms, 108 k-points, bands at 8 k-points): 30 s on 16 vCPUs (Intel Xeon).", "r²SCAN+SOC single point with band energies (4 atoms, 72 k-points, with a search for the band edges over many further k-points): 74 s on 16 vCPUs (Intel Xeon).", "r²SCAN+SOC single point with independent-particle optics (4 atoms, 400 k-points, 10,800-point k-mesh for the optics, 60 empty bands): 21 min on 32 vCPUs (Intel Xeon).", "r²SCAN single point with independent-particle optics (4 atoms, 400 k-points, 10,800-point k-mesh for the optics, 30 empty bands): 4.7 min on 16 vCPUs (Intel Xeon).", "r²SCAN single point with independent-particle optics (4 atoms, 120 k-points, 30 empty bands, k·p interpolation between the k-points): 1.9 min on 4 vCPUs (Intel Xeon).", "Together these used 13 vCPU-hours."]}}